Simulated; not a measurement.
{"step": "Ru(acac)3* + O* → Ru(CH3C(O)CHC(CH2)O)(acac)2* + OH*", "abbreviations": {"acac": "acetylacetonate, C5H7O2"}, "face": "Ru(10-11)", "about": "Part of a network of reactions for the thermal atomic layer deposition of Ru on itself. The slab was cut from the crystal at rev-vdW-DF2's lattice (a = 2.711, c = 4.276 Å), and is 6.5 Å thick, with its lowest 50% of atoms held. In rev-vdW-DF2 its surface energy is 10% above that of the lowest face that was tried, (0001). In rev-vdW-DF2's tests of this slab with Cl, CO and an adatom, a finer k-mesh than the energies' moved an energy of adsorption by up to 0.02 eV (1.0%), a wider cell (where the site was the same) by 0.008 eV (0.4%), and more held layers by 0.09 eV (4.8%), where the percentages are of those energies' mean size.", "method": "Plane-wave PAW DFT in our DFT code. rev-vdW-DF2 made the structures and vibrations, from starts that learned potentials proposed, and r²SCAN+rVV10, optB88-vdW and RPBE are single points on those structures. optB88-vdW is close kin to rev-vdW-DF2, so their agreement shows little, and RPBE has no dispersion, so it binds large fragments too weakly. A star marks what is adsorbed. Each fragment is alone in its cell on a clean face, where a film that grows is crowded and rough. Energies are electronic, with no zero-point energy unless they say so. The slab is Ru96, with its lowest 48 atoms held, in a cell of 1.59 nm² by 27.5 Å, with a dipole correction. Its k-mesh is 2×2 shifted for structures and 2×2 shifted for energies, which are extrapolated from a Gaussian smearing of 0.2 eV. Each energy had a search for lower electronic states. rev-vdW-DF2's also tested for a magnet, and the other methods have spin only where it found one. Wavenumbers are with the slab held still, so by the reduced mass the stretch of a bond to one of its atoms is too low, by up to about half where that atom is much the lighter. Reactants and products are each at their lowest found, and apart, from runs that aren't among those timed here. For a metal complex that any cycle doses, a whole silane, H2, O2, O3 and N2O, that is only among the forms in which it lands from the gas. Atoms count as bonded within 1.22 times the sum of their covalent radii plus 0.1 Å, and hollows of different stacking aren't told apart.", "search": "The learned potential PET-MAD began 18 scans and 40 guesses with the bonds half made, and refined the lowest, which it also tried at 24 other places. Another learned potential climbed from 32 copies of the lowest tops. DFT tried 4 of the lowest paths, and a lower one may exist. Moves between sites and conformers are taken to be faster than the step. One calculator jumped between all these structures, which is the likely cause of any warning on its trajectory's energy.", "known_errors": ["Against 15 barriers of small molecules on Ru, Rh, Ir and NiAl, derived from measurements (three are those of functionals that match molecular beams, one of them RPBE), the mean absolute error was 0.41 eV (46% of the mean size) in rev-vdW-DF2, 0.50 (55%) in r²SCAN+rVV10, 0.35 (39%) in optB88-vdW and 0.16 (18%) in RPBE. On average rev-vdW-DF2 put the 7 from the gas 0.56 eV (77%) too low, the 5 splittings on the surface 0.29 eV (31%) too low and the 3 recombinations 0.28 eV (22%) too high. In rev-vdW-DF2, 29 differences between them of over 0.2 eV (0.87 on average) were 58% off, and 86% had the right sign. So rev-vdW-DF2 missed our pass mark (0.2 eV and 25%, with differences under 50% off and 85% right in sign). RPBE met it. Trends between faces are barely tested. No measured case had a halogen, a precursor or a large ligand, or was on Mo or a silicide.", "In all 26 whole reactions that were checked against tabulated enthalpies (of metal halides, carbonyls and RuO₄), all four methods put the way from the gaseous precursor to the film too far uphill, by a mean 1.6 to 1.9 eV a molecule (47% to 57% of the mean size). Their spread doesn't show this error, and how it's shared among the steps is unknown.", "A random 162 steps were searched again on PET-MAD alone, about three times as hard and from another seed. In rev-vdW-DF2 its top was over 0.1 eV lower (about 14% of a typical barrier) in 24, and that much higher in 11. Only 10 of the lower ones were converged saddles that lead to the products, and those were at most 0.5 eV lower.", "As a test of the program alone, VASP made r²SCAN+rVV10 single points on the same structures for 1099 steps of smaller fragments without spin. Its barriers differed from our DFT code's by a mean 0.004 eV (0.6% of their mean size), and by at most 0.03."], "outcome": "The top is a saddle that was converged on DFT's forces, with a negative curvature along its mode. DFT relaxations from its two sides gave the structures before and after it. Those could stop at 0.05 eV/Å, so either may be a shelf and no true minimum.", "top_above_the_reactants_eV": {"rev-vdW-DF2": 0.98, "r²SCAN+rVV10": 1.06, "optB88-vdW": 0.91, "RPBE": 0.9, "range": "0.16 eV, 17% of their mean size (0.15 eV without RPBE)"}, "reaction_energy_eV": {"rev-vdW-DF2": -0.09, "r²SCAN+rVV10": -0.14, "optB88-vdW": -0.12, "RPBE": -0.05, "range": "0.09 eV, of values near zero (0.05 eV without RPBE)", "signs": "agree"}, "rates": {"about": "By transition-state theory, at kT/h over the highest in free energy of the top and the two sides, with no tunnelling, diffusion or count of equivalent paths. Where two fragments meet, a constant is per site, and is to be multiplied by both coverages. The adsorbate's atoms vibrate harmonically on a rigid slab, with imaginary modes and those under 50 cm⁻¹ raised to that, which understates the entropy of what is loosely bound.", "°C": [200, 300, 400], "forward": {"rev-vdW-DF2_zero_point_change_to_the_top_eV": -0.09, "rev-vdW-DF2_prefactor_over_the_top_at_300_°C_per_s": "5.0e+12", "log10_rate_constant_per_s": {"rev-vdW-DF2": [3.2, 4.9, 6.1], "r²SCAN+rVV10": [2.3, 4.2, 5.5], "optB88-vdW": [3.9, 5.4, 6.6], "RPBE": [4.0, 5.5, 6.6], "range": [1.7, 1.3, 1.1], "range_without_RPBE": [1.6, 1.2, 1.1]}}, "backward": {"rev-vdW-DF2_zero_point_change_to_the_top_eV": -0.12, "rev-vdW-DF2_prefactor_over_the_top_at_300_°C_per_s": "5.7e+12", "log10_rate_constant_per_s": {"rev-vdW-DF2": [2.6, 4.4, 5.6], "r²SCAN+rVV10": [1.2, 3.2, 4.7], "optB88-vdW": [3.0, 4.7, 5.9], "RPBE": [3.9, 5.4, 6.5], "range": [2.7, 2.2, 1.8], "range_without_RPBE": [1.8, 1.5, 1.2]}}}, "in_rev-vdW-DF2": {"apart": {"Ru(acac)3*": "Ru to 4 Ru; C to 1 Ru (×7); O to 1 Ru (×5); H to 1 Ru (×2)", "O*": "O to 3 Ru", "Ru(CH3C(O)CHC(CH2)O)(acac)2*": "Ru to 4 Ru; C to 1 Ru (×5); O to 1 Ru (×5); H to 1 Ru", "OH*": "O to 3 Ru"}, "along_the_path": {"before": {"eV_against_the_top_on_the_structures_mesh": -0.94, "parting_C30–H32_Å": 1.1, "forming_H32–O44_Å": 2.3, "bonded": "Ru to 4 Ru; C to 1 Ru (×5); O to 1 Ru (×5); C to 2 Ru; H to 1 Ru; O to 3 Ru"}, "top": {"eV_against_the_top_on_the_structures_mesh": 0.0, "parting_C30–H32_Å": 1.54, "forming_H32–O44_Å": 1.13, "bonded": "Ru to 4 Ru; C to 1 Ru (×5); O to 1 Ru (×5); H to 1 Ru; O to 3 Ru"}, "after": {"eV_against_the_top_on_the_structures_mesh": -0.05, "parting_C30–H32_Å": 2.04, "forming_H32–O44_Å": 1.0, "bonded": "Ru to 4 Ru; C to 1 Ru (×5); O to 1 Ru (×5); H to 1 Ru; O to 3 Ru"}}, "at_the_top": {"bonds_to_the_slab_Å": {"Ru1–Ru(s)": [2.65, 2.69, 2.9, 2.94], "C6–Ru(s)": [2.22], "O7–Ru(s)": [2.06], "C8–Ru(s)": [2.35], "C10–Ru(s)": [2.2], "O15–Ru(s)": [2.06], "O29–Ru(s)": [2.13], "O35–Ru(s)": [2.06], "C36–Ru(s)": [2.2], "C38–Ru(s)": [2.34], "H42–Ru(s)": [2.01], "O43–Ru(s)": [2.07], "O44–Ru(s)": [2.09, 2.1, 2.14]}, "own_bonds_Å": {"C2–C6": 1.51, "Ru1–O7": 2.06, "C6–O7": 1.4, "C6–C8": 1.44, "C8–C10": 1.46, "C10–C11": 1.52, "Ru1–O15": 2.06, "C10–O15": 1.41, "C16–C20": 1.51, "Ru1–O21": 2.06, "C20–O21": 1.28, "C20–C22": 1.41, "C22–C24": 1.4, "C24–C25": 1.49, "Ru1–O29": 2.04, "C24–O29": 1.3, "C30–C34": 1.4, "C34–O35": 1.31, "C34–C36": 1.48, "C36–C38": 1.45, "C38–C39": 1.5, "Ru1–O43": 2.12, "C38–O43": 1.37}, "bader_charge_e": -2.27, "bader_charges_e": {"Ru1": 1.12, "C2": 0.04, "C6": 0.39, "O7": -0.98, "C8": -0.13, "C10": 0.37, "C11": 0.03, "O15": -0.99, "C16": 0.02, "C20": 0.74, "O21": -1.08, "C22": -0.03, "C24": 0.68, "C25": 0.01, "O29": -1.09, "C30": -0.18, "C34": 0.69, "O35": -1.09, "C36": -0.13, "C38": 0.44, "C39": -0.01, "O43": -1.02, "O44": -1.02}, "work_function_eV": {"clean": 5.2, "with_it": 3.67}, "d_band_centre_of_the_bonded_atoms_when_clean_eV": -1.38, "largest_move_of_a_slab_atom_Å": 0.13, "wavenumbers_cm-1": "776i 33 51 66 84 88 94 103 108 134 149 162 166 169 174 188 200 207 212 235 235 238 252 254 260 262 265 271 276 278 283 290 302 315 337 351 383 392 401 410 433 441 449 459 490 514 520 536 545 566 582 601 619 632 636 659 671 680 768 777 798 804 846 864 887 893 922 932 941 958 990 990 998 1002 1006 1007 1010 1012 1013 1031 1105 1115 1144 1185 1188 1190 1215 1232 1258 1281 1316 1325 1331 1341 1343 1348 1358 1370 1385 1391 1400 1402 1410 1411 1415 1422 1423 1426 1481 1485 1515 1521 2510 2858 2873 2897 2918 2927 2942 2950 2973 3001 3005 3021 3024 3036 3038 3048 3051 3052 3108 3118", "structure_Å": "Ru1 0.00 0.00 1.90; C2 -4.01 -0.98 3.07; H3 -3.62 -0.87 4.09; H4 -4.54 -0.06 2.79; H5 -4.73 -1.81 3.05; C6 -2.87 -1.24 2.11; O7 -2.05 -0.11 2.04; C8 -2.34 -2.58 2.00; H9 -2.97 -3.34 2.47; C10 -0.95 -3.01 1.86; C11 -0.50 -4.10 2.82; H12 -0.39 -3.68 3.83; H13 0.48 -4.51 2.51; H14 -1.23 -4.93 2.84; O15 0.08 -2.05 1.74; C16 0.55 0.07 6.20; H17 -0.33 -0.52 6.48; H18 0.68 0.88 6.92; H19 1.42 -0.61 6.25; C20 0.39 0.57 4.79; O21 0.22 -0.36 3.92; C22 0.45 1.95 4.54; H23 0.66 2.59 5.40; C24 0.26 2.62 3.32; C25 0.37 4.11 3.24; H26 1.25 4.37 2.61; H27 -0.51 4.53 2.73; H28 0.50 4.56 4.23; O29 -0.04 2.02 2.21; C30 5.11 2.76 3.43; H31 5.71 2.19 4.13; H32 5.99 3.41 2.34; H33 4.76 3.75 3.76; C34 4.29 2.09 2.50; O35 3.43 2.78 1.80; C36 4.42 0.64 2.25; H37 5.23 0.15 2.80; C38 3.25 -0.18 2.02; C39 3.16 -1.57 2.60; H40 2.50 -1.54 3.49; H41 4.15 -1.96 2.86; H42 2.64 -2.35 1.96; O43 2.06 0.47 1.83; O44 6.43 3.80 1.37; Ru(s) 1.94 0.55 -0.24; Ru(s) 0.22 -1.58 -0.26; Ru(s) -1.85 0.16 0.01; Ru(s) -0.09 2.27 0.10; Ru(s) -3.56 -1.89 0.11; Ru(s) -1.49 -3.61 -0.19; Ru(s) 3.65 2.64 -0.25; Ru(s) 4.58 0.14 0.11; Ru(s) 2.85 -1.99 0.00; Ru(s) 5.45 4.70 -0.26; Ru(s) 8.03 4.31 0.04; Ru(s) 6.33 2.24 -0.01"}}, "notes": ["Whatever has over nine atoms other than H is in a wider cell than the rest. Each energy is taken against its own cell's clean slab."], "run_times": ["a search for a fragment's poses with the learned potential PET-MAD (139 atoms): 4,085 s on 16 vCPUs (Intel Xeon).", "a search for a step's saddles with the learned potential PET-MAD (140 atoms): 1,632 s on 16 vCPUs (AMD EPYC).", "rev-vdW-DF2 search for a saddle and its ends in our DFT code, with the learned potential PET-MAD choosing the steps, 2 runs (140 atoms): 2,403 to 3,171 s each on 16 vCPUs (Intel Xeon).", "rev-vdW-DF2 relaxation of a slab in our DFT code (96 atoms): 107 s on 16 vCPUs (Intel Xeon).", "rev-vdW-DF2 single point on a slab in our DFT code, with a search for lower electronic states, 3 runs (96 to 140 atoms): 41 to 1,710 s each on 16 vCPUs (AMD EPYC, Intel Xeon).", "r²SCAN+rVV10 single point on a slab in our DFT code, with a search for lower electronic states, 2 runs (96 to 140 atoms): 284 to 747 s each on 16 vCPUs (AMD EPYC, Intel Xeon).", "optB88-vdW single point on a slab in our DFT code, with a search for lower electronic states, 2 runs (96 to 140 atoms): 58 to 140 s each on 16 vCPUs (AMD EPYC).", "RPBE single point on a slab in our DFT code, with a search for lower electronic states, 2 runs (96 to 140 atoms): 48 to 232 s each on 16 vCPUs (AMD EPYC, Intel Xeon).", "searches for saddles and their ends with a learned potential, and not DFT (140 atoms): 28 s on one shared H100.", "rev-vdW-DF2 force constants of an adsorbate by finite differences in our DFT code, 8 runs (140 atoms): 1,483 to 4,043 s each on 16 vCPUs (AMD EPYC, Intel Xeon)."]}